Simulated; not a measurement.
{"formula": "C11H15BO3", "space_group": "P-1", "property": "electric field gradients and quadrupole couplings", "method": {"name": "r²SCAN+rVV10", "program": "dft", "known_error": "In our tests on 74 crystals, 83 quadrupole couplings of various elements lay typically 10% from the measured ones, and within 25% four times in five, though small ones can be far off."}, "notes": ["The gradients are for atoms at rest. Vzz is the tensor's principal value of largest size. A coupling is the size of eQVzz/h, for the isotope's tabulated quadrupole moment Q (Stone, IAEA, INDC(NDS)-0833, 2021). A site's number counts its element's sites in the structure's order.", "Our tests had no ²H. Where water or a CH₃, NH₃ or NH₄ group turns, a measured coupling is an average, and can be far smaller.", "The remaining notes are on the crystal's structure and ground state.", "In a crystal of molecules, the gap in r²SCAN+rVV10 was typically 35 to 45% narrower than by G₀W₀ in our tests."], "caution": "Some of these results are doubtful; see the notes after them.", "structure": {"cell": {"a": 7.617, "b": 8.328, "c": 8.529, "alpha": 78.83, "beta": 69.42, "gamma": 79.79}, "sites": [["C", "2i", 0.0403, 0.3003, 0.1754], ["C", "2i", 0.078, 0.4515, 0.2249], ["C", "2i", 0.0785, 0.7409, 0.3356], ["C", "2i", 0.0912, 0.4467, 0.717], ["C", "2i", 0.095, 0.2991, 0.6597], ["C", "2i", 0.1719, 0.7055, 0.7362], ["C", "2i", 0.2479, 0.4935, 0.2215], ["C", "2i", 0.2474, 0.6399, 0.2778], ["C", "2i", 0.2533, 0.5241, 0.7225], ["C", "2i", 0.2567, 0.7985, 0.8227], ["C", "2i", 0.3074, 0.0981, 0.0959], ["H", "2i", 0.0737, 0.3119, 0.0376], ["H", "2i", 0.0809, 0.8553, 0.3776], ["H", "2i", 0.1873, 0.7693, 0.6079], ["H", "2i", 0.1775, 0.9208, 0.8378], ["H", "2i", 0.2091, 0.1154, 0.4064], ["H", "2i", 0.2711, 0.0765, -0.0108], ["H", "2i", 0.2504, 0.7337, 0.9487], ["H", "2i", 0.2939, 0.467, 0.8342], ["H", "2i", 0.3777, 0.6749, 0.2783], ["H", "2i", 0.3792, 0.4135, 0.1781], ["H", "2i", 0.3729, -0.0163, 0.1492], ["H", "2i", 0.38, 0.5095, 0.6125], ["H", "2i", 0.4077, 0.1898, 0.0505], ["H", "2i", 0.4034, 0.8158, 0.7491], ["H", "2i", 0.4694, 0.9128, 0.4032], ["B", "2i", 0.28, 0.1813, 0.5894], ["O", "2i", 0.142, 0.1496, 0.227], ["O", "2i", 0.2958, 0.0817, 0.4725], ["O", "2i", 0.4286, 0.1716, 0.6455]], "relaxed_in": "r²SCAN+rVV10", "starting_structure": "a measured one from the Crystallography Open Database"}, "values": {"sites": {"C1": {"Vzz_1e21_V_per_m2": 3.95, "asymmetry": 0.16}, "C2": {"Vzz_1e21_V_per_m2": 2.59, "asymmetry": 0.41}, "C3": {"Vzz_1e21_V_per_m2": 3.15, "asymmetry": 0.13}, "C4": {"Vzz_1e21_V_per_m2": 3.14, "asymmetry": 0.33}, "C5": {"Vzz_1e21_V_per_m2": 3.29, "asymmetry": 0.48}, "C6": {"Vzz_1e21_V_per_m2": -0.64, "asymmetry": 0.93}, "C7": {"Vzz_1e21_V_per_m2": 2.84, "asymmetry": 0.2}, "C8": {"Vzz_1e21_V_per_m2": 2.9, "asymmetry": 0.06}, "C9": {"Vzz_1e21_V_per_m2": -0.54, "asymmetry": 0.93}, "C10": {"Vzz_1e21_V_per_m2": 0.48, "asymmetry": 0.6}, "C11": {"Vzz_1e21_V_per_m2": 4.2, "asymmetry": 0.09}, "H1": {"Vzz_1e21_V_per_m2": 2.53, "asymmetry": 0.08, "isotope": "2H", "quadrupole_coupling_size_MHz": 0.175, "highest_NQR_line_MHz": 0.135}, "H2": {"Vzz_1e21_V_per_m2": 2.84, "asymmetry": 0.07, "isotope": "2H", "quadrupole_coupling_size_MHz": 0.196, "highest_NQR_line_MHz": 0.151}, "H3": {"Vzz_1e21_V_per_m2": 2.69, "asymmetry": 0.01, "isotope": "2H", "quadrupole_coupling_size_MHz": 0.186, "highest_NQR_line_MHz": 0.14}, "H4": {"Vzz_1e21_V_per_m2": 2.79, "asymmetry": 0.02, "isotope": "2H", "quadrupole_coupling_size_MHz": 0.193, "highest_NQR_line_MHz": 0.146}, "H5": {"Vzz_1e21_V_per_m2": 3.28, "asymmetry": 0.09, "isotope": "2H", "quadrupole_coupling_size_MHz": 0.227, "highest_NQR_line_MHz": 0.175}, "H6": {"Vzz_1e21_V_per_m2": 2.68, "asymmetry": 0.09, "isotope": "2H", "quadrupole_coupling_size_MHz": 0.185, "highest_NQR_line_MHz": 0.143}, "H7": {"Vzz_1e21_V_per_m2": 2.74, "asymmetry": 0.03, "isotope": "2H", "quadrupole_coupling_size_MHz": 0.189, "highest_NQR_line_MHz": 0.143}, "H8": {"Vzz_1e21_V_per_m2": 2.7, "asymmetry": 0.01, "isotope": "2H", "quadrupole_coupling_size_MHz": 0.187, "highest_NQR_line_MHz": 0.141}, "H9": {"Vzz_1e21_V_per_m2": 2.79, "asymmetry": 0.07, "isotope": "2H", "quadrupole_coupling_size_MHz": 0.193, "highest_NQR_line_MHz": 0.148}, "H10": {"Vzz_1e21_V_per_m2": 2.87, "asymmetry": 0.06, "isotope": "2H", "quadrupole_coupling_size_MHz": 0.199, "highest_NQR_line_MHz": 0.152}, "H11": {"Vzz_1e21_V_per_m2": 2.74, "asymmetry": 0.11, "isotope": "2H", "quadrupole_coupling_size_MHz": 0.19, "highest_NQR_line_MHz": 0.147}, "H12": {"Vzz_1e21_V_per_m2": 2.81, "asymmetry": 0.01, "isotope": "2H", "quadrupole_coupling_size_MHz": 0.194, "highest_NQR_line_MHz": 0.146}, "H13": {"Vzz_1e21_V_per_m2": 2.68, "asymmetry": 0.1, "isotope": "2H", "quadrupole_coupling_size_MHz": 0.185, "highest_NQR_line_MHz": 0.143}, "H14": {"Vzz_1e21_V_per_m2": 2.78, "asymmetry": 0.02, "isotope": "2H", "quadrupole_coupling_size_MHz": 0.192, "highest_NQR_line_MHz": 0.145}, "H15": {"Vzz_1e21_V_per_m2": 3.38, "asymmetry": 0.08, "isotope": "2H", "quadrupole_coupling_size_MHz": 0.233, "highest_NQR_line_MHz": 0.18}, "B": {"Vzz_1e21_V_per_m2": 3.08, "asymmetry": 0.41, "Vzz_axis": "at 89° to its shortest bond (to O)", "isotope": "11B", "quadrupole_coupling_size_MHz": 3.02, "highest_NQR_line_MHz": 1.55}, "O1": {"Vzz_1e21_V_per_m2": -18.6, "asymmetry": 0.86, "isotope": "17O", "quadrupole_coupling_size_MHz": 11.5, "highest_NQR_line_MHz": 3.12}, "O2": {"Vzz_1e21_V_per_m2": 10.1, "asymmetry": 0.51, "isotope": "17O", "quadrupole_coupling_size_MHz": 6.25, "highest_NQR_line_MHz": 1.79}, "O3": {"Vzz_1e21_V_per_m2": 10.2, "asymmetry": 0.13, "isotope": "17O", "quadrupole_coupling_size_MHz": 6.3, "highest_NQR_line_MHz": 1.89}}}, "ground_state": {"method": "r²SCAN+rVV10", "program": "dft", "energy_above_hull_meV_per_atom": 150, "magnetic_order": "none"}, "notes_on_the_results": {"notes": ["By Löwdin's projections, B's p orbital along the axis of Vzz holds 0.48 electrons, and the two across it 0.66 each on average. These counts move charge from anions to cations, so they compare only between sites with like neighbours, and to about 0.03 electron. In our tests an imbalance of under 0.2 electron followed the gradient poorly.", "Where the asymmetry is near 1, Vzz's sign and axis say little.", "The remaining notes are on the crystal's structure and ground state.", "Its volume ends 9% smaller than in the measured structure from which it began. The calculation leaves out thermal and zero-point expansion."]}, "run_times": {"this_property": ["r²SCAN+rVV10 single point with electric field gradients (60 atoms, 80 k-points): 15 s on 16 vCPUs (AMD EPYC).", "r²SCAN+rVV10 single point (60 atoms, 80 k-points): 35 s on 16 vCPUs (AMD EPYC).", "Together these used 13 vCPU-minutes."]}}